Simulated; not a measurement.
{"formula": "C14H10MnN6O4", "space_group": "Cc", "property": "relaxed structure and formation energy", "method": {"name": "r²SCAN+rVV10", "program": "dft", "known_error": "On molecular and organic crystals with hydrogen in our tests, none with a Hubbard U, it put 14 formation energies 0.1 eV per atom below their measured enthalpies, and made volumes 5% too small, on average. Its competing phases and elements may have used one too. Put on one zero, their energies agreed within 0.13 meV per atom in nine of ten, but about one magnetic run in fifty ended in another state."}, "notes": ["The hull is built from a list of measured and predicted phases of these elements, in the same method. Most of those were relaxed by a learned potential and then loosely by DFT, which in a few left the potential's cell as it was.", "In our tests the cohesive energies of 22 transition metals missed by 0.4 eV per atom on average, and a compound carries its elements' errors in proportion.", "The formation energy leaves out zero-point energy, which matters with so much hydrogen, and in our tests those of compounds rich in N–H bonds lay 0.06 to 0.19 eV per atom below their measured enthalpies.", "An organic compound can lie far above the hull and still keep, since its bonds change only over high barriers.", "The groups are judged by their atoms' distances, and leave out bonds to metals.", "A label such as C1 counts that element's sites, in the structure's order.", "The formation energy is relative to antiferromagnetic δ-Mn (lower in r²SCAN+rVV10 than its usual form), graphite, O₂ molecules, N₂ molecules and H₂ molecules.", "Our list of phases has no other structure of this formula, so none was compared.", "Without a U, the gap in r²SCAN+rVV10 of a compound with moments on an open d shell can be several times too narrow.", "r²SCAN+rVV10 can choose the wrong magnetic order, or give one to a crystal that really has none."], "structure": {"cell": {"a": 14.451, "b": 12.419, "c": 9.311, "beta": 108.78}, "sites": [["Mn", "4a", -0.0004, 0.1297, -0.0024], ["C", "4a", 0, 0.4025, 0.8093], ["C", "4a", 0.0109, 0.503, 0.7539], ["C", "4a", 0.0519, 0.0188, 0.2933], ["C", "4a", 0.0824, 0.3593, 0.918], ["C", "4a", 0.1002, 0.4401, 0.3053], ["C", "4a", 0.1713, 0.4159, 0.9682], ["C", "4a", 0.1821, 0.4819, 0.4127], ["C", "4a", 0.2342, 0.1223, 0.7016], ["C", "4a", 0.2759, 0.1731, 0.6034], ["C", "4a", 0.2812, 0.1377, 0.8548], ["C", "4a", 0.3616, 0.2351, 0.657], ["C", "4a", 0.3663, 0.2013, 0.9092], ["C", "4a", 0.4082, 0.2505, 0.8124], ["C", "4a", 0.4587, 0.4609, 0.1918], ["O", "4a", 0.0837, 0.0955, 0.2334], ["O", "4a", 0.0889, 0.0133, 0.9263], ["O", "4a", 0.4243, 0.3883, 0.2553], ["O", "4a", 0.4243, 0.49, 0.0571], ["N", "4a", 0.0964, 0.2633, 0.9948], ["N", "4a", 0.1862, 0.2587, 0.0868], ["N", "4a", 0.2317, 0.349, 0.0726], ["N", "4a", 0.2532, 0.1765, 0.4496], ["N", "4a", 0.3184, 0.2342, 0.4097], ["N", "4a", 0.3842, 0.2697, 0.5324], ["H", "4a", 0.1043, 0.3608, 0.259], ["H", "4a", 0.17, 0.0724, 0.6583], ["H", "4a", 0.1938, 0.1446, 0.3658], ["H", "4a", 0.251, 0.4393, 0.4507], ["H", "4a", 0.2513, 0.1005, 0.9357], ["H", "4a", 0.3038, 0.3597, 0.1394], ["H", "4a", 0.4001, 0.2113, 0.0304], ["H", "4a", 0.4313, 0.1409, 0.2727], ["H", "4a", 0.4493, 0.0399, 0.6689], ["H", "4a", 0.4745, 0.2975, 0.8548]], "relaxed_in": "r²SCAN+rVV10", "before_relaxation": {"source": "a measured one from the Crystallography Open Database", "space_group": "Cc", "cell": {"a": 14.551, "b": 12.549, "c": 9.458, "beta": 109.5}, "sites": [["Mn", "4a", 0, 0.1245, 0], ["C", "4a", 0.0002, 0.396, 0.8094], ["C", "4a", 0.0116, 0.4943, 0.755], ["C", "4a", 0.0519, 0.0192, 0.2951], ["C", "4a", 0.0817, 0.3545, 0.9191], ["C", "4a", 0.0998, 0.4494, 0.3035], ["C", "4a", 0.1699, 0.411, 0.9678], ["C", "4a", 0.1797, 0.4893, 0.4115], ["C", "4a", 0.2364, 0.1234, 0.6969], ["C", "4a", 0.2781, 0.1739, 0.6006], ["C", "4a", 0.2837, 0.1407, 0.8464], ["C", "4a", 0.362, 0.2359, 0.6548], ["C", "4a", 0.3663, 0.2028, 0.8999], ["C", "4a", 0.409, 0.2502, 0.8074], ["C", "4a", 0.4576, 0.4627, 0.1961], ["O", "4a", 0.0844, 0.0926, 0.2348], ["O", "4a", 0.089, 0.011, 0.9276], ["O", "4a", 0.4237, 0.3919, 0.2603], ["O", "4a", 0.4241, 0.4892, 0.0633], ["N", "4a", 0.0957, 0.2608, 0.9968], ["N", "4a", 0.185, 0.2561, 0.0899], ["N", "4a", 0.2304, 0.3464, 0.0747], ["N", "4a", 0.2543, 0.1781, 0.4469], ["N", "4a", 0.3192, 0.2362, 0.4095], ["N", "4a", 0.3855, 0.2709, 0.5322], ["H", "4a", 0.1039, 0.3835, 0.2609], ["H", "4a", 0.1807, 0.0815, 0.6618], ["H", "4a", 0.2044, 0.1475, 0.384], ["H", "4a", 0.238, 0.4516, 0.4458], ["H", "4a", 0.2591, 0.109, 0.9152], ["H", "4a", 0.2899, 0.3615, 0.1257], ["H", "4a", 0.394, 0.2129, 0.0029], ["H", "4a", 0.4415, 0.1409, 0.2751], ["H", "4a", 0.4583, 0.0253, 0.6827], ["H", "4a", 0.4662, 0.2897, 0.8446]]}}, "values": {"formation_energy_eV_per_atom": -0.238, "energy_above_hull_meV_per_atom": 244, "cohesive_energy_eV_per_atom": 5.24, "band_gap_eV": 1.84, "gap_is_direct": false, "least_direct_gap_eV": 1.85, "density_g_per_cm3": 1.6, "volume_Å3_per_atom": 11.3, "magnetic_order": "antiferromagnetic", "kind_of_order_is_decided_in_this_method": true, "net_moment_μB_per_formula_unit": 0.0, "covalent_groups_of_non_metals_per_formula_unit": {"C6H5N3": 2, "C2O4": 1}, "dimensions_of_bonding": 1, "is_polar": true, "nearest_neighbours_Å": {"N–H": 1.04, "C–H": 1.08, "C–O": 1.24, "N–N": 1.31, "C–N": 1.36, "Mn–N": 2.18}, "neighbours": {"Mn": "2 N at 2.18 and 2.19 Å and 4 O (3 at 2.18 and 1 at 2.21 Å) [MnN₂O₄ octahedron, angles 76 to 100°]", "C1, C2, C5, C7, C8, C10, C12 and C13": "1 H at 1.08 Å and 2 C at 1.38 to 1.41 Å (C–C–C 116 to 122°)", "C3 and C14": "2 O at 1.24 to 1.26 Å (125 to 126° apart) and 1 C at 1.55 Å", "C4, C6, C9 and C11": "1 N at 1.36 to 1.37 Å and 2 C at 1.40 to 1.41 Å", "O1, O2, O3 and O4": "1 C at 1.24 to 1.26 Å and 1 Mn at 2.18 to 2.21 Å (C–O–Mn 114 to 115°)", "N1 and N6": "1 N at 1.31 Å, 1 C at 1.37 Å (N–N–C 109°) and 1 Mn at 2.18 to 2.19 Å", "N2 and N5": "2 N at 1.31 to 1.33 Å (108 to 109° apart)", "N3 and N4": "1 H at 1.04 Å, 1 N at 1.33 Å and 1 C at 1.36 Å (N–N–C 111°)", "H1, H2, H4, H5, H7, H8, H9 and H10": "1 C at 1.08 Å", "H3 and H6": "1 N at 1.04 Å, facing 1 O at 1.76 to 1.78 Å (N–H···O 174 to 176°)"}, "lowest_mixture_of_other_formulas": [{"formula": "NH4CH2O2N", "space_group": "Ibam", "share_of_atoms": 0.419, "formation_energy_eV_per_atom": -0.731, "structure_is_from": "the Materials Project"}, {"formula": "C", "share_of_atoms": 0.333}, {"formula": "C3H6N6", "space_group": "P2_1/c", "share_of_atoms": 0.143, "formation_energy_eV_per_atom": -0.23}, {"formula": "Mn3O4", "space_group": "I4_1/amd", "share_of_atoms": 0.067, "formation_energy_eV_per_atom": -2.125}, {"formula": "N2", "space_group": "P4_2/mnm", "share_of_atoms": 0.038, "formation_energy_eV_per_atom": -0.047, "structure_is_from": "the Materials Project"}], "energy_above_that_mixture_meV_per_atom": 244}, "measured": ["Measured at 173 K: a = 14.551 Å, b = 12.549 Å, c = 9.458 Å and β = 109.50° (Keene et al., Dalton transactions, 2010; COD 7025383). The relaxed volume is 2.8% smaller. In the measured cell, the relaxed fractional coordinates put every atom but H within 0.12 Å of its measured place, and every H within 0.29 Å. A measured place of H is often rough, above all where it was found with X-rays, which hardly see H and put it too near the atom that it is bonded to."], "notes_on_the_results": {"notes": ["DFT reaches this structure both by itself and after a learned potential has taken the relaxation's first steps. No distortion of lower symmetry was looked for, except any that an order of spins or orbitals brings, so the crystal may be unstable against one.", "The strongest bonds, judged by their lengths, form chains, and the shortest contact between those is O–H at 1.76 Å. Between atoms other than H it is O–N at 2.80 Å.", "The band gap is indirect, from the zone-boundary point k = (1, 0, 0) to the zone-boundary point k = (1, 0, −0.5). The least direct gap lies at the zone-boundary point k = (1, 0, −0.5). Here k is in the reciprocal axes of the conventional cell."]}, "run_times": {"relaxation_and_ground_state": ["The learned potential PET-OMat, first guess at the structure, which DFT may not use (70 atoms): 39 s on 4 vCPUs (AMD EPYC).", "r²SCAN+rVV10 single point, 13 runs (spin-polarised): from 21 s (70 atoms, 12 k-points, light settings) to 44 s (140 atoms, 8 k-points, light settings) on 16 vCPUs (AMD EPYC), summing to 6.2 min.", "r²SCAN+rVV10 relaxation, 5 runs (70 atoms, spin-polarised): from 35 s (12 k-points, 2 steps) to 2.7 min (12 k-points, 15 steps) on 16 vCPUs (AMD EPYC), summing to 7.5 min.", "r²SCAN+rVV10 single point with band energies, 3 runs (70 atoms, 48 k-points, spin-polarised): from 2.0 min (bands at 15 k-points) to 4.2 min (bands at 95 k-points) on 16 vCPUs (AMD EPYC), summing to 9.1 min.", "Together these used 6.1 vCPU-hours."]}}